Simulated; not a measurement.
{"formula": "V2Te2O9", "space_group": "Fdd2", "property": "relaxed structure and formation energy", "method": {"name": "r²SCAN", "program": "dft", "known_error": "On oxides and halides in our tests, it missed measured formation enthalpies by 0.07 eV per atom and volumes by 1% on average. Its competing phases and elements may have used any of our builds. Put on one zero, their energies agreed within 0.13 meV per atom in nine of ten, but about one magnetic run in fifty ended in another state."}, "notes": ["The values with spin–orbit coupling rest on a further run, with no atom moved. All the others leave it out.", "The hull is built from a list of measured and predicted phases of these elements, in the same method. Most of those were relaxed by a learned potential and then loosely by DFT, which in a few left the potential's cell as it was.", "In our tests the cohesive energies of 22 transition metals missed by 0.4 eV per atom on average, and a compound carries its elements' errors in proportion.", "A label such as O1 counts that element's sites, in the structure's order.", "The formation energy is relative to bcc V, trigonal Te and O₂ molecules.", "In our tests on thirteen oxides of pentavalent V, the gap in r²SCAN was from 13% narrower than the measured one to 30% wider, and more often wider."], "caution": "Some of these results are doubtful; see the notes after them.", "structure": {"cell": {"a": 6.82, "b": 28.246, "c": 7.191}, "sites": [["V", "16b", 0.0518, 0.1594, 0], ["Te", "16b", 0.0668, 0.2024, 0.4535], ["O", "8a", 0, 0, 0.1203], ["O", "16b", 0.0036, 0.0961, 0.2053], ["O", "16b", 0.0221, 0.3055, 0.7089], ["O", "16b", 0.035, 0.108, 0.8248], ["O", "16b", 0.1053, 0.2022, 0.8634]], "relaxed_in": "r²SCAN", "before_relaxation": {"source": "a measured one from the Crystallography Open Database", "space_group": "Fdd2", "cell": {"a": 6.794, "b": 28.01, "c": 7.218}, "sites": [["V", "16b", 0.0515, 0.1592, 0], ["Te", "16b", 0.0665, 0.2026, 0.4469], ["O", "8a", 0, 0, 0.1132], ["O", "16b", 0.0002, 0.0966, 0.2024], ["O", "16b", 0.0289, 0.304, 0.7093], ["O", "16b", 0.039, 0.1076, 0.8199], ["O", "16b", 0.1087, 0.2031, 0.8611]]}}, "values": {"formation_energy_eV_per_atom": -1.824, "energy_above_hull_meV_per_atom": 0, "cohesive_energy_eV_per_atom": 4.86, "band_gap_eV": 2.53, "gap_is_direct": true, "least_direct_gap_eV": 2.53, "density_g_per_cm3": 4.8, "volume_Å3_per_atom": 13.32, "magnetic_order": "none", "formation_energy_with_spin_orbit_eV_per_atom": -1.815, "band_gap_with_spin_orbit_eV": 2.53, "least_direct_gap_with_spin_orbit_eV": 2.53, "dimensions_of_bonding": 3, "is_polar": true, "nearest_neighbours_Å": {"V–O": 1.6, "Te–O": 1.87}, "neighbours": {"V": "6 O (5 at 1.60 to 2.06 and 1 at 2.34 Å) [VO₆ octahedron, uneven bonds, angles 74 to 101°]", "Te": "3 O (2 at 1.87 and 1 at 1.93 Å) [TeO₃ trigonal pyramid]", "O1": "2 Te at 1.93 Å (144° apart)", "O2": "1 Te at 1.87 Å and 2 V at 2.06 and 2.34 Å", "O3": "1 V at 1.87 Å and 1 Te at 1.87 Å (V–O–Te 137°)", "O4": "2 V at 1.75 and 1.93 Å (118° apart)", "O5": "1 V at 1.60 Å"}, "shortest_distances_of_other_pairs_Å": {"V–V": 3.15}, "lowest_mixture_of_other_formulas": [{"formula": "V2O5", "space_group": "P4/n", "share_of_atoms": 0.538, "formation_energy_eV_per_atom": -2.478, "structure_is_from": "our own calculations"}, {"formula": "TeO2", "space_group": "P4_32_12", "share_of_atoms": 0.462, "formation_energy_eV_per_atom": -1.056, "structure_is_from": "the Materials Project"}], "energy_above_that_mixture_meV_per_atom": -2}, "measured": ["Measured at an unlisted temperature: a = 6.794 Å, b = 28.010 Å and c = 7.218 Å (Crystal Structure Communications 2, 237, 1973; COD 1525851). The relaxed volume is 0.8% larger. In the measured cell, the relaxed fractional coordinates put every atom within 0.07 Å of its measured place.", "The measured optical gap is about 2 eV, from the cutoff near 620 nm, at an unstated temperature, by optical transmission, on a single crystal, taken here to be of the form with space group Fdd2 (Zhang et al., Crystal Research and Technology, 2012).", "Measured: band gap 2.0 eV (single crystal, absorption edge).", "Measured: optical gap 2.0 eV (roughly, from the cutoff near 620 nm, at an unstated temperature, by optical transmission, on a single crystal).", "Measured: volume 13.21 Å³/atom (diffraction)."], "notes_on_the_results": {"notes": ["DFT reaches this structure both by itself and after a learned potential has taken the relaxation's first steps. No distortion of lower symmetry was looked for, except any that an order of spins or orbitals brings, so the crystal may be unstable against one.", "Through its 6 O, V shares edges with 2 V, and corners with 3 Te. Through its 3 O, Te shares corners with 3 V and 1 Te (Te–O–Te 144°).", "The V₂O₅ in the mixture lies 12 meV per atom below a measured form, which is in space group Pmmn (COD 2020756).", "Another structure of this formula, a measured one (COD 1532828) in space group P2_1/c, lies 2 meV per atom below the crystal, which counts as a tie, and has nearly the same volume.", "The relaxed crystal is itself among the listed phases, one from the Materials Project, and the Materials Project or the COD lists a sample in its space group.", "No moments survive from a start with parallel spins.", "The band gap is direct, at the zone-boundary point k = (0.5, 0.5, 0.5). Here k is in the reciprocal axes of the conventional cell."]}, "run_times": {"relaxation_and_ground_state": ["The learned potential PET-OMat, first guess at the structure, which DFT may not use (26 atoms): 13 s on 4 vCPUs (AMD EPYC).", "r²SCAN single point, 3 runs (26 atoms, 25 k-points): from 19 s to 38 s (spin-polarised) on 4 vCPUs (AMD EPYC), summing to 95 s.", "r²SCAN single point (26 atoms, 128 k-points): 19 s on 16 vCPUs (AMD EPYC).", "r²SCAN relaxation, 2 runs (26 atoms, 25 k-points): 18 s (8 steps) and 21 s (11 steps) on 16 vCPUs (AMD EPYC).", "r²SCAN single point with band energies, 2 runs (26 atoms, 25 k-points): 14 s (bands at 21 k-points) and 20 s (bands at 44 k-points) on 16 vCPUs (AMD EPYC).", "r²SCAN+SOC single point with band energies (26 atoms, 25 k-points, bands at 10 k-points): 30 s on 16 vCPUs (AMD EPYC).", "Together these used 40 vCPU-minutes."]}}